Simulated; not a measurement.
{"formula": "GdPd2Ge2", "space_group": "I4/mmm", "property": "surface energy and work function", "of": {"face": "(0 0 1)", "termination": "half a plane of Gd, with Ge at 1.22 Å beneath it as cut"}, "method": {"name": "r²SCAN on a slab", "program": "dft", "known_error": "In our r²SCAN tests on four faces of Fe and Ni, work functions were 0.25 to 1.0 eV too low, and Fe's mean surface energy matched measurement; other magnets' are untested."}, "notes": ["The slab was started in the crystal's magnetic order, and no other was tried at the face.", "The surface stress is rough: in our test on one face of a metal, it went from 0.8 to 1.9 N/m with the mesh and the thickness.", "The moments are sizes, for each element's outermost atoms, however deep those lie. Each is within a sphere whose radius is about 0.4 of its atom's shortest bond, so a change in that bond at the face changes the value by that alone.", "The cut leaves half of one plane on each side, and a face that ends in a whole plane can have very different values.", "The cut breaks 22.1 Gd–Ge (3.25 Å), 22.1 Gd–Pd (3.31 Å) and 5.5 Ge–Ge (2.43 Å) bonds per nm², for the two new faces together.", "The slab is bare and stoichiometric. A learned potential (PET-OMat, with Tb for Gd) chose its cut and starting positions, from which r²SCAN relaxed it. A reconstruction may have been missed, and no other thickness was tried.", "The remaining notes are on the crystal's structure and ground state.", "r²SCAN can choose the wrong magnetic order in a metal."], "values": {"surface_energy_J_per_m2": 1.35, "work_function_eV": 3.09, "tensile_surface_stress_averaged_over_directions_N_per_m": 0.3, "outer_atoms_move_out_from_slab_middle_A": {"Gd": -0.45}, "moment_within_spheres_of_topmost_atoms_μB": {"Gd": 7.13}, "their_moment_within_spheres_in_the_crystal_μB": {"Gd": 7.13}}, "structure": {"cell": {"a": 4.258, "c": 10.14}, "sites": [["Gd", "2a", 0, 0, 0], ["Pd", "4d", 0, 0.5, 0.25], ["Ge", "4e", 0, 0, 0.3799]], "relaxed_in": "r²SCAN", "starting_structure": "a calculated one from the Materials Project", "slab": {"atoms": 60, "thickness_A": 15.2, "surface_cell": {"a": 4.26, "b": 17.04, "gamma": 90.0}}}, "ground_state": {"method": "r²SCAN", "program": "dft", "energy_above_hull_meV_per_atom": 0, "magnetic_order": "antiferromagnetic"}, "notes_on_the_results": {"notes": ["Another cut of this face gives 1.35 J/m², as the mean of its two sides."]}, "run_times": {"this_property": ["The learned potential PET-OMat, first guess at the structure, which DFT may not use (10 atoms): 7 s on 4 vCPUs (Intel Xeon).", "The learned potential PET-OMat, screening and relaxations of candidate slabs, 3 runs (at most 96 atoms): from 43 s (1 face) to 2.9 min (12 faces) on 16 vCPUs (AMD EPYC), summing to 4.9 min.", "r²SCAN relaxation in a fixed cell, 5 runs (spin-polarised, cell with vacuum): from 73 s (30 atoms, 45 k-points, 4 steps) to 8.6 min (60 atoms, 27 k-points, 7 steps) on 16 vCPUs (AMD EPYC), summing to 16 min.", "r²SCAN single point, 10 runs (spin-polarised): from 25 s (10 atoms, 1,183 k-points) to 7.0 min (60 atoms, 52 k-points, cell with vacuum) on 16 vCPUs (AMD EPYC), summing to 23 min.", "Together these used 12 vCPU-hours.", "These runs were for 5 cuts of its faces together."]}}